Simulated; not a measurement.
{"property": "capture of carriers at a defect's level", "host": "Hf₀.₅Zr₀.₅O₂ in hafnia's polar orthorhombic form, with Hf and Zr in alternate (001) planes", "formula": "HfZrO4", "space_group": "Pc", "defect": "N on a site of O next to Si on a site of Hf", "symbol": "N_O–Si_Hf", "level": "(0/-1)", "lies_on": "site 2 of O's 4 kinds (2 Hf and 1 Zr at a mean 2.11 Å in the crystal)", "method": "Every value is calculated by DFT, and not measured, in our plane-wave PAW DFT code. Each is under its method's name: the screened hybrid HSE06; DD-r²SCAN, which is r²SCAN with a share of 1/ε∞ = 0.205 of unscreened exact exchange; the middle-range hybrid HISS; or plain r²SCAN, whose gap is too narrow. The cell has 144 sites, on r²SCAN's lattice, with one mean-value k-point and smooth cutoffs centred on 510 eV (HSE06 and HISS) and 540 eV (DD-r²SCAN and r²SCAN). Each charge's start came from a search of many sites, shapes and spins in r²SCAN and HSE06, on an earlier build. HSE06 relaxed those starts. To find two states that a downhill path joins, one charge's structure is then given the other charge and relaxed. Each method relaxed both states at those spins, and followed each along the line through the minima, with closed shells kept unpolarised. Lower electronic states were searched for at both minima's structures, and not at the other points. The points take a looser SCF tolerance than the default, which moved a test's energy by under 0.2 meV. Where the carrier leaves its orbital on the defect, the difference of the two curves is extended as a straight line. Levels have Kumagai and Oba's correction (Phys. Rev. B 89, 195205), and count from that method's own band edges. The ions beyond the cell are added, as a second vibration that a point charge displaces, to the relaxation energies, Huang–Rhys factors, light, barriers and cross-sections. Cross-sections follow Alkauskas, Yan and Van de Walle (Phys. Rev. B 90, 075202), on each method's anharmonic curves. All take HSE06's electron–phonon coupling with the bands within 26 meV of the edge, uncorrected for the cell's charge, and a point charge's Sommerfeld factor at HSE06's harmonic mean mass. That analysis is by our own code. There is no spin–orbit coupling, dispersion term, vibrational entropy or narrowing of the gap by vibrations.", "lab_check": {"result": "This kind missed most of the marks that were set before it was compared with measurements. Only its levels passed. The figures are HSE06's, mostly for Si, Ge and GaN, and no gate oxide or silicon nitride was checked.", "levels": "Passed in HSE06 and DD-r²SCAN, and missed in the other two. 55 of 57 were found, and missed by 0.13 eV on average (10% of the gap), and by up to 0.67. DD-r²SCAN's missed by 0.13, HISS's by 0.18 and r²SCAN's by 0.28. Differences within a host missed by 0.14 eV, which is 90% of their mean size, though those over 0.2 eV had the right sign in 93% of pairs. The only three in oxides (Ga₂O₃ and ZnO) were all about 0.4 eV too shallow (34 to 71% of their depth). HSE06's gaps of GaN and AlN are 8% too narrow, and the other hybrids' 5 to 16% too wide. Oxides' gaps may be further off.", "relaxation_energies": "Missed. 20 were too large by 0.17 eV on average (53% of the measured mean), as an offset and not a factor, and the other hybrids' were larger still. In GaN about 0.07 eV of that comes from how the measured ones are defined. Changes within a host were good to 28%, and those over 0.1 eV had the right sign in 96% of pairs. Ten phonon energies were 37% too low, largely as they leave out the ions beyond the cell.", "light": "Missed. All 16 energies were too low, by 0.45 eV on average (17%; DD-r²SCAN's missed by 12% and HISS's by 11%) and by up to 1.3 in ZnO, though changes over 0.2 eV within a host all had the right sign. Ten widths in GaN were within 11% on average, but their order was unreliable.", "cross_sections": "Missed badly. 30 of 44 got a value. The 16 that release under three times their relaxation energy were off by a median factor of 10, and by up to 10⁵. The other 14 were off by a median factor of about 6,000, and by up to 10¹⁰ or more, nearly all too low, as were all 7 at attractive centres.", "barriers": "Missed. The cross-sections' own had a value for only 11, which missed by 0.02 eV on average, or as much as their size. Of the 16 classical barriers on the curves, 8 were under 0.1 eV, and the rest were 0.12 to 2.3 eV. So a high barrier or a small cross-section here doesn't show that the real capture is slow."}, "known_error": "A random sample, of 69 levels of 25 defects, was repeated in HSE06 in a cell about twice as large, at one k-point. In gaps over 2 eV the levels moved by 0.3% of the gap on average, the relaxation energies by 1.5% of their mean and the barriers by 5% of theirs. In narrower gaps those were 1.3%, 7% and 27%, the last mostly in a few cases. Cross-sections typically moved under twofold, but at worst by over 10⁵ (in Ge). By the later, fuller set of those repeats, about one in nine distances between the minima, and one in seven Huang–Rhys factors, moved by 10% or more. Searching 26 crossings in all coordinates changed their barriers by about 20% of their mean, and lowered 5 by over 0.1 eV. In a small cell, VASP's HSE06 repeated 172 sums of the two relaxation energies to 0.3% of their mean in the wider gaps, and to 0.5% in the narrower. In one more it ended in another electronic state, and was 55% higher. A barrier that rests on an extended curve is rough. Searching 61 defects again, with three times the random moves, found a lower state at 7 of their 183 stable charges (4%).", "definitions": "Q is the mass-weighted distance along the straight line from the higher charge's minimum (x = 0) to the lower's (x = 1). A charge's relaxation energy is its energy at the other's structure above its own minimum. Its phonon energy is from the cell's curvature along Q about that minimum, and its Huang–Rhys factor counts the phonons in its relaxation. A barrier on the curves is the least classical energy at which the two states meet, with the carrier at its band's edge. Tunnelling or a crossing off the line can make a real activation energy far lower, and a repulsive centre's field adds to it. Marcus's is (released − λ)²/4λ, for the mean relaxation energy λ, where the two are within twofold. A capture is inverted if it releases more than the final charge's relaxation energy. Light's energies are vertical ones, between the level and that band's edge. They're given where they lie in the gap and both charges keep the carrier on the defect, and don't show that it glows. A width is at half height, for a Gaussian. It takes one vibration along the line for all those in the cell, and so is narrower than they would give wherever soft and stiff ones both take part. A cross-section is for direct capture by many phonons alone, into one final structure, and is the coefficient over √(3kT/m), with the density-of-states mass. It leaves out capture through excited or hydrogen-like states, other vibrations, Auger capture and light, so a real one can be far larger. The carrier is taken to be in its band, though many oxides trap holes by themselves. A host's atom between the sites, with an empty site beside it, has sometimes just swung aside by about 1 Å, with its bonds whole. A small v is a vacancy.", "notes_with_values_in_HSE06_unless_they_name_another_method": ["In this host HSE06 traps a hole with no defect, about 0.35 eV from its band's edge. So a defect binds one only by as much as its level is deeper than that.", "Some of these results are doubtful; see the notes after them."], "band_gap_eV": {"HSE06": 5.62, "DD-r²SCAN": 6.33, "HISS": 6.49, "r²SCAN": 4.47}, "level_above_valence_band_eV": {"HSE06": 2.36, "DD-r²SCAN": 2.81, "HISS": 3.02, "r²SCAN": 1.66}, "distance_between_the_minima_u½Å": {"HSE06": 3.97, "DD-r²SCAN": 3.97, "HISS": 3.12, "r²SCAN": 3.82}, "longest_move_of_an_atom_Å": {"HSE06": 0.36, "DD-r²SCAN": 0.36, "HISS": 0.19, "r²SCAN": 0.35}, "part_of_each_relaxation_energy_from_ions_beyond_the_cell_eV": 0.29, "states": [{"charge": 0, "net_spin_μB": 1, "structure_in_HSE06": "One N lies 0.35 Å from a 3-fold site of O, with 1 Si at 1.82 Å, 1 Hf at 2.25 Å, 1 Zr at 2.32 Å and 6 O at 2.40 to 2.91 Å. One Si lies 0.60 Å from a 7-fold site of Hf, with 4 O at 1.68 to 1.99 Å and 1 N at 1.82 Å. Those two atoms are 1.82 Å apart.", "relaxation_energy_eV": {"HSE06": 1.33, "DD-r²SCAN": 1.36, "HISS": 1.42, "r²SCAN": 1.22}, "phonon_energy_meV": {"HSE06": 27, "DD-r²SCAN": 26, "HISS": 31, "r²SCAN": 27}, "Huang_Rhys_factor": {"HSE06": 42.0, "DD-r²SCAN": 44.0, "HISS": 40.0, "r²SCAN": 38.0}}, {"charge": -1, "net_spin_μB": 0, "structure_in_HSE06": "One N lies 0.35 Å from a 3-fold site of O, with 1 Si at 1.76 Å, 1 Zr at 2.12 Å, 1 Hf at 2.14 Å and 3 O at 2.54 to 2.66 Å. One Si lies 0.62 Å from a 7-fold site of Hf, with 3 O at 1.67 to 1.75 Å and 1 N at 1.76 Å. Those two atoms are 1.76 Å apart.", "relaxation_energy_eV": {"HSE06": 1.44, "DD-r²SCAN": 1.5, "HISS": 1.43, "r²SCAN": 1.33}, "phonon_energy_meV": {"HSE06": 27, "DD-r²SCAN": 28, "HISS": 33, "r²SCAN": 27}, "Huang_Rhys_factor": {"HSE06": 46.0, "DD-r²SCAN": 47.0, "HISS": 38.0, "r²SCAN": 42.0}}], "electron_capture": {"reaction": "N_O–Si_Hf(0) + e⁻ → N_O–Si_Hf(-1)", "centre": "neutral", "energy_released_eV": {"HSE06": 3.25, "DD-r²SCAN": 3.52, "HISS": 3.47, "r²SCAN": 2.81}, "Marcus's_barrier_eV": {"HSE06": 0.63, "DD-r²SCAN": 0.77, "HISS": 0.74, "r²SCAN": 0.46}, "emitted_light_eV": {"HSE06": 1.81, "DD-r²SCAN": 2.02, "HISS": 2.05, "r²SCAN": 1.48}, "its_width_at_0_K_eV": {"HSE06": 0.51, "DD-r²SCAN": 0.53, "HISS": 0.56, "r²SCAN": 0.5}, "absorbed_light_that_frees_the_carrier_eV": {"HSE06": 4.58, "DD-r²SCAN": 4.88, "HISS": 4.89, "r²SCAN": 4.02}, "direct_multiphonon_cross_section_at_300_K_cm²": {"HSE06": 6.3e-24, "DD-r²SCAN": "under 1e-24", "HISS": 2.2e-24, "r²SCAN": 7.1e-22}, "in_HSE06": {"coupling_eV_per_u½Å": 0.0033, "coupling_taken_at": "N_O–Si_Hf(-1)", "Sommerfeld_factor_at_300_K": 1.0, "coefficient_at_300_K_cm³_per_s": 5.5e-17, "cross_section_cm²": {"150 K": "under 1e-24", "450 K": 6.9e-23}, "its_activation_energy_near_300_K_eV": 0.13}}, "hole_capture": {"reaction": "N_O–Si_Hf(-1) + h⁺ → N_O–Si_Hf(0)", "centre": "attractive", "energy_released_eV": {"HSE06": 2.36, "DD-r²SCAN": 2.81, "HISS": 3.02, "r²SCAN": 1.66}, "barrier_rests_on_an_extended_curve_in": "HSE06 and r²SCAN", "barrier_on_the_curves_eV": {"r²SCAN": 0.06}, "Marcus's_barrier_eV": {"HSE06": 0.17, "DD-r²SCAN": 0.33, "HISS": 0.45, "r²SCAN": 0.03}, "emitted_light_eV": {"HSE06": 1.03, "DD-r²SCAN": 1.45, "HISS": 1.6, "r²SCAN": 0.44}, "its_width_at_0_K_eV": {"HSE06": 0.5, "DD-r²SCAN": 0.51, "HISS": 0.57}, "absorbed_light_that_frees_the_carrier_eV": {"HSE06": 3.81, "DD-r²SCAN": 4.31, "HISS": 4.45, "r²SCAN": 2.98}, "doubts_on_the_cross_section": "With the coupling at N_O–Si_Hf(-1) instead, HSE06 gives 2.1e-17 cm². An attractive centre often captures much faster through its hydrogen-like states. A value over 1.7e-14 cm² passes what s-wave scattering allows at 300 K, so it only shows that the capture is very fast.", "direct_multiphonon_cross_section_at_300_K_cm²": {"HSE06": 3.4e-16, "DD-r²SCAN": 1.6e-18, "HISS": 1.1e-18, "r²SCAN": 6.3e-14}, "its_range_among_the_hybrids_in_decades": 2.5, "in_HSE06": {"coupling_eV_per_u½Å": 0.024, "coupling_taken_at": "N_O–Si_Hf(0)", "Sommerfeld_factor_at_300_K": 9.0, "coefficient_at_300_K_cm³_per_s": 2.5e-09, "cross_section_cm²": {"150 K": 1.6e-16, "450 K": 7.9e-16}, "its_activation_energy_near_300_K_eV": 0.05}}, "agreement_between_methods": {"the_level_lies": {"in the gap's lower half": "HSE06, DD-r²SCAN, HISS and r²SCAN"}, "the_lower_barrier_on_the_curves_is": {"the hole's": "HSE06, DD-r²SCAN, HISS and r²SCAN"}, "the_electron's_capture_is": {"inverted": "HSE06, DD-r²SCAN, HISS and r²SCAN"}, "the_hole's_capture_is": {"inverted": "HSE06, DD-r²SCAN, HISS and r²SCAN"}, "range_of_λ_among_the_hybrids_as_percent_of_its_mean": 3}, "atoms_in_HSE06": {"orbital_that_takes_the_carrier": "By Löwdin's projections at x = 0.5 and one k-point, which can make like atoms differ, it has 67% on N1 (mostly p) and 6% on O2 (mostly p), and 1% on the half of the atoms that is furthest from the defect.", "bonds_and_near_distances_that_change_most_Å_from_0_to_-1": ["O4–Si1 1.992 → 2.564", "Zr1–O6 2.306 → 2.539", "Zr1–N1 2.317 → 2.117", "Zr4–O3 2.470 → 2.665", "Zr3–O4 2.301 → 2.125", "Zr2–O2 2.514 → 2.386"], "columns": "atom | place at x = 0, in Å from the defect's middle | move to x = 1, in Å | moments at x = 0 and 1, in μB | Bader charges likewise", "nearest_atoms": ["N1 | 0.71 0.27 -0.51 | 0.01 -0.02 0.00 | 0.73 0.00 | -1.46 -1.96", "Si1 | -0.71 -0.27 0.51 | -0.06 0.18 -0.14 | 0.02 0.00 | 3.23 3.21", "O1 | -0.32 0.43 1.99 | 0.00 0.02 -0.09 | 0.00 0.00 | -1.53 -1.54", "O2 | -1.60 0.91 -0.37 | -0.10 0.11 -0.09 | 0.07 0.00 | -1.51 -1.55", "O3 | -1.97 -1.37 1.08 | 0.14 0.02 -0.12 | 0.00 0.00 | -1.51 -1.53", "O4 | 0.45 -1.75 1.18 | 0.15 -0.27 0.20 | 0.02 0.00 | -1.44 -1.35", "Hf1 | 1.85 2.13 0.04 | -0.06 -0.11 -0.01 | 0.02 0.00 | 2.75 2.73", "Zr1 | 1.45 -0.66 -2.50 | -0.06 0.07 0.16 | 0.01 0.00 | 2.72 2.69", "O5 | 0.45 -2.22 -1.41 | -0.01 -0.03 0.04 | 0.01 0.00 | -1.34 -1.35", "Zr2 | -1.07 2.09 -2.53 | -0.01 0.01 0.02 | 0.01 0.00 | 2.74 2.73", "Zr3 | -1.09 -2.88 2.47 | 0.05 0.01 -0.03 | 0.00 0.00 | 2.74 2.74", "Zr4 | -3.76 -0.53 2.56 | 0.00 0.04 0.02 | 0.00 0.00 | 2.73 2.73", "O6 | 3.11 -1.61 -3.79 | 0.05 -0.04 -0.03 | 0.00 0.00 | -1.38 -1.38"]}, "curves_in_HSE06": {"columns": "x | Q in u½Å | the cell's energy in eV above its own minimum, of N_O–Si_Hf(0) | of N_O–Si_Hf(-1). Brackets mark a point that the curve leaves out, as one charge's electrons are changing their state there or before it, and a dash one that wasn't obtained.", "points": ["-0.95 | -3.76 | 2.686 | 5.761", "-0.77 | -3.06 | 1.474 | 4.232", "-0.57 | -2.26 | 0.665 | 3.033", "-0.35 | -1.40 | 0.211 | 2.131", "0.00 | 0.00 | 0.000 | 1.157", "0.25 | 0.99 | 0.074 | 0.674", "0.50 | 1.99 | 0.275 | 0.316", "0.75 | 2.98 | 0.594 | 0.084", "1.00 | 3.97 | 1.045 | 0.000", "1.33 | 5.28 | 1.863 | 0.163", "1.62 | 6.45 | (2.790) | 0.618", "1.92 | 7.63 | – | 1.414", "2.22 | 8.84 | – | 2.614"]}, "host_crystal": {"primitive_cell_Å": ["0.0000 5.0511 0.0000", "-0.0077 0.0000 5.0781", "5.2654 0.0000 -0.0080"], "supercell_matrix": [[-2, 1, -1], [1, -2, -1], [-1, -2, 1]], "nearest_image_Å": 12.5, "means_over_directions_in_r²SCAN": {"optical_permittivity": 4.88, "static_permittivity": 23.6, "mean_longitudinal_optical_phonon_meV": 83}, "masses_of_one_band_and_valley_in_HSE06": {"electron": {"density_of_states": 1.8, "harmonic_mean": 1.8}, "hole": {"density_of_states": 2.5, "harmonic_mean": 1.7}}}, "notes_on_the_results": {"notes_with_values_in_HSE06_unless_they_name_another_method": ["N_O–Si_Hf(0) is never the lowest charge (a negative U), by at least 0.43 eV: +2 and -1 are equal at 2.20 eV from the valence band's edge, though their lowest states and its own aren't all on one kind of site.", "This N_O–Si_Hf(-1) lies 0.59 eV above the lowest that was found at that charge, which lies on site 4 of O's 4 kinds (2 Hf and 2 Zr at a mean 2.19 Å in the crystal). The level between the two charges' lowest states, which needs a change of site, is at 1.77 eV from the valence band's edge."]}, "run_times": ["HSE06 relaxation and search for lower electronic states in our DFT code, 4 runs (144 atoms): 31 to 45 s each on one H100.", "HSE06 in our DFT code: both charges' relaxations, the points of both curves, and the searches for lower electronic states (144 atoms): 224 s on one H100.", "HSE06 relaxation of the perfect supercell, and band edges in the primitive cell, in our DFT code (144 atoms): 24 s on one H200.", "HSE06 electron–phonon couplings with the band edges in our DFT code (144 atoms): 146 s on one H100.", "DD-r²SCAN in our DFT code: both charges' relaxations, the points of both curves, and the searches for lower electronic states (144 atoms): 256 s on one H100.", "DD-r²SCAN relaxation of the perfect supercell, and band edges in the primitive cell, in our DFT code (144 atoms): 24 s on one H200.", "HISS in our DFT code: both charges' relaxations, the points of both curves, and the searches for lower electronic states (144 atoms): 363 s on one H100.", "HISS relaxation of the perfect supercell, and band edges in the primitive cell, in our DFT code (144 atoms): 34 s on one H200.", "r²SCAN in our DFT code: both charges' relaxations, the points of both curves, and the searches for lower electronic states (144 atoms): 1,160 s on 32 vCPUs (AMD EPYC 9755).", "r²SCAN relaxation of the perfect supercell, and band edges in the primitive cell, in our DFT code (144 atoms): 17 s on 32 vCPUs (AMD EPYC)."]}